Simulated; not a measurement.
{"formula": "Be2SnGeP4", "space_group": "I-4", "property": "point defect", "of": {"defect": "Al on Sn's site"}, "method": {"name": "HSE06 supercell at one k-point, with the atoms held where r²SCAN left them after a search in PBEsol, and corrected for its size", "program": "VASP 6.6.1, with our DFT code for the band gap and the permittivities, and pydefect 0.10.1 for the correction"}, "notes": ["Charges from +1 to −1 were calculated, in a supercell of 48 atoms whose images lie 9.9 Å apart. There, at one mean-value k-point, away from Γ, VASP relaxed eight defect structures with PBEsol, and then, with r²SCAN, the best at each charge that the defect held. A relaxation stops, often at its first step in the second functional, once it is predicted to gain under 4 meV more in the first or 8 meV in the second, and that gain is counted. One that runs out of steps may have up to 50 meV left. The size correction (after Kumagai and Oba) uses a static permittivity of 11.3 to 11.4 by axis.", "Only the nearest neighbours are listed, so longer bonds may be left out.", "A shallow level's depth isn't the hybrid's own, since the model takes its mass and permittivity from the study in r²SCAN.", "The remaining notes are on the crystal's structure and ground state.", "The gap in r²SCAN is typically 20 to 30% too narrow, by our tests."], "caution": "Some of these results are doubtful; see the notes after them.", "values": {"host_band_gap_eV": 1.63, "stable_charges": [0, -1], "transition_levels": [{"charges": "0/-1", "above_valence_band_eV": 0.04, "below_conduction_band_eV": 1.59, "kind": "shallow acceptor"}]}, "structure": {"cell": {"a": 5.298, "c": 10.646}, "sites": [["Be", "2a", 0, 0, 0], ["Be", "2c", 0, 0.5, 0.25], ["Sn", "2b", 0, 0, 0.5], ["Ge", "2d", 0, 0.5, 0.75], ["P", "8g", 0.2121, 0.235, 0.1302]], "relaxed_in": "r²SCAN", "starting_structure": "a calculated one from the Open Quantum Materials Database"}, "ground_state": {"method": "r²SCAN", "program": "our DFT code", "energy_above_hull_meV_per_atom": 15, "magnetic_order": "none"}, "notes_on_the_results": {"notes": ["VASP then ran HSE06 on two of the defect's structures and on the perfect cell, with the atoms held. Those are the states that were stable in r²SCAN or might become so, and the hybrid hasn't tested any other charge. The valence-band top is the perfect cell's highest level, moved by r²SCAN's step from its k-point to the true top, and the gap of 1.6 eV is HSE06's by our DFT code. These values leave out spin–orbit coupling, which narrows the ground state's gap by 0.03 eV.", "As the Fermi level rises through the gap, the defect's charge goes from 0 to −1. (0/−1) is shallow: no deeper state of its hole was found, and a hydrogen-like model with a calculated band mass of 0.39 free-electron masses binds it by roughly 0.041 eV. No positive state was found to be stable in the gap.", "Counting from the valence-band top, the study from r²SCAN's energies, in the same gap, has (0/−1) shallow, about 0.041 eV from the valence-band top by a hydrogen-like model.", "At a charge of −1, it has 4 P at 2.36 Å, where Sn had 4 P at 2.49 Å.", "In HSE06 some of the charge is in a band at a charge of 0, so that state is left out.", "These further numbers aren't settled. A state at a charge of 0 isn't counted, since some of the charge is in a band. If it is counted, then by HSE06's own states, at 0 and −1, (0/−1) lies 0.15 eV inside the valence band. The energy of so spread a hole depends on the cell. At its one k-point, the perfect crystal's highest filled level lies 0.55 eV below the valence-band top, and the hole gains up to 0.15 eV by exchange with itself."], "on_the_method": {"known_error": "Only two deep acceptors' levels were checked, which were 0.06 and 0.13 eV deeper than measured."}}, "run_times": {"this_property": ["Our DFT code, r²SCAN single point (8 atoms, 75 k-points): 8 s on 4 vCPUs (Intel Xeon Platinum 8259CL).", "Our DFT code, HSE06 single point with band energies, 2 runs (8 atoms, 5×5×5 k-mesh): 53 s (bands at 1 k-point) and 65 s (bands at 3 k-points) on 16 vCPUs (Intel Xeon).", "Our DFT code, r²SCAN single point with band energies (8 atoms, 128 k-points, bands at 4 k-points): 6 s on 4 vCPUs (AMD EPYC).", "Our DFT code, r²SCAN DFPT Γ-point phonons, permittivity and Born charges with their ground state (8 atoms, 144 k-points, further k-points of its own for the field's response): 26 s on 16 vCPUs (AMD EPYC).", "pydefect, finite-size charge corrections, 8 runs: 2 to 3 s each on 4 vCPUs (AMD EPYC), summing to 20 s.", "Its runs, timed or not, include those on the perfect crystal, and the semilocal search for the defect's structures."]}}